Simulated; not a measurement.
{"formula": "K5V3F14", "space_group": "Cccm", "property": "relaxed structure and formation energy", "method": {"name": "r²SCAN+U (U = 1 eV on V)", "program": "dft", "known_error": "On oxides and halides with a U in our tests, it missed measured formation enthalpies by 0.03 eV per atom and volumes by 1% on average. Its competing phases and elements may have used any of our builds. Put on one zero, their energies agreed within 0.13 meV per atom in nine of ten, but about one magnetic run in fifty ended in another state."}, "notes": ["A learned potential took the relaxation's first steps, and DFT finished it. No distortion of lower symmetry was looked for, except any that an order of spins or orbitals brings, so the crystal may be unstable against one.", "The hull is built from a list of measured and predicted phases of these elements, in the same method. Most of those were relaxed by a learned potential and then loosely by DFT, which in a few left the potential's cell as it was.", "The energies of the metals with a U, and of O₂, F₂ and Cl₂, each have a shift that is fitted to measured formation enthalpies.", "In our tests on fluorides of Cr and Co, the method favoured the metal's higher valence by about 0.2 eV per metal atom, which bears on the energy above the hull.", "A label such as K1 counts that element's sites, in the structure's order.", "The crystal's structure is within 0.1 Å of space group P4/mnc.", "The formation energy is relative to bcc K, V's fitted energy and F₂'s fitted energy.", "Our list of phases has no other structure of this formula, so none was compared.", "In our tests on five chlorides and bromides, the gap in r²SCAN with a U was up to 1.5 eV too narrow. We have tested no fluoride, whose gap may be several eV too narrow.", "r²SCAN+U can choose the wrong magnetic order, or give one to a crystal that really has none.", "With a U, an order of the d orbitals can distort a crystal far more than it really does."], "caution": "Some of these results are doubtful; see the notes after them.", "values": {"formation_energy_eV_per_atom": -3.208, "energy_above_hull_meV_per_atom": 0, "band_gap_eV": 1.56, "gap_is_direct": true, "least_direct_gap_eV": 1.56, "density_g_per_cm3": 3.03, "volume_Å3_per_atom": 15.29, "magnetic_order": "antiferromagnetic", "kind_of_order_is_decided_in_this_method": false, "net_moment_μB_per_formula_unit": 0.0, "dimensions_of_bonding": 3, "is_polar": false, "nearest_neighbours_Å": {"V–F": 1.91, "K–F": 2.55}, "neighbours": {"K1": "8 F at 2.83 Å [distorted KF₈ cube]", "K2 and K3": "8 F (4 at 2.55 to 2.58 and 4 at 2.88 to 3.12 Å) [2 more F at 3.54 to 3.57 Å]", "V1, V2 and V3": "6 F at 1.91 to 2.03 Å [VF₆ octahedron]", "F1": "1 V at 1.93 Å and 4 K (2 at 2.88 and 2 at 2.89 Å)", "F2 and F3": "2 V at 1.94 to 2.03 Å (142 to 145° apart) and 2 K at 3.10 to 3.12 Å", "F4 and F5": "1 V at 1.91 to 1.92 Å and 3 K at 2.55 to 2.83 Å"}, "shortest_distances_of_other_pairs_Å": {"K–V": 3.7, "V–V": 3.79, "K–K": 3.82}, "lowest_mixture_of_other_formulas": [{"formula": "K2VF5", "space_group": "C2/c", "share_of_atoms": 0.727, "formation_energy_eV_per_atom": -3.193, "structure_is_by_analogy": true}, {"formula": "KVF4", "space_group": "Pnma", "share_of_atoms": 0.273, "formation_energy_eV_per_atom": -3.221, "structure_is_from": "the Materials Project"}], "energy_above_that_mixture_meV_per_atom": -7}, "measured": ["Measured on K5V3F14 (chiolite type, P4/mnc): saturation moment per atom 0.0977 μB (single crystal, 0 K, bulk magnetization).", "Measured on K5V3F14 (chiolite type, P4/mnc): saturation moment per atom 0.0977 μB."], "structure": {"cell": {"a": 10.7, "b": 10.734, "c": 11.714}, "sites": [["K", "4e", 0.25, 0.25, 0], ["K", "8g", 0.2117, 0, 0.25], ["K", "8h", 0, 0.2869, 0.25], ["V", "4c", 0, 0, 0], ["V", "4d", 0, 0.5, 0], ["V", "4f", 0.25, 0.75, 0], ["F", "8k", 0.25, 0.25, 0.3354], ["F", "8l", 0.0882, 0.6675, 0], ["F", "8l", 0.1682, 0.9168, 0], ["F", "16m", 0.0622, 0.1117, 0.1142], ["F", "16m", 0.1103, 0.4363, 0.114]], "relaxed_in": "r²SCAN+U (U = 1 eV on V)", "before_relaxation": {"source": "a calculated one from the Materials Project", "space_group": "P4/mnc", "cell": {"a": 7.785, "c": 11.931}, "sites": [["K", "2a", 0, 0, 0], ["K", "8g", 0.2173, 0.7173, 0.25], ["V", "2b", 0, 0, 0.5], ["V", "4c", 0, 0.5, 0], ["F", "4e", 0, 0, 0.3357], ["F", "8h", 0.253, 0.5731, 0], ["F", "16i", 0.0415, 0.3254, 0.1142]]}}, "notes_on_the_results": {"notes": ["The crystal's relaxation began in space group P4/mnc with 44 atoms in the primitive cell, and didn't keep that symmetry.", "Through their 6 F, V1 and V2 each share corners with 2 V (V–F–V 142 to 145°). Through its 6 F, V3 shares corners with 4 V (V–F–V 142 to 145°). That count leaves out K.", "The relaxed crystal is itself among the listed phases, one from the Materials Project, and the Materials Project or the COD lists a sample in its space group.", "The magnetic order is undecided, since the lowest states are too close to rank with confidence.", "Occupations of the d shells' natural orbitals, out of 1 for each spin, with U = 1 eV on V: V3, majority 0.99 × 2, 0.22, 0.17, 0.13 and minority 0.18, 0.16, 0.09, 0.07, 0.06; V2, majority 0.99 × 2, 0.24, 0.16, 0.13 and minority 0.20, 0.15, 0.10, 0.07 × 2; V1, majority 0.99 × 2, 0.23, 0.17, 0.12 and minority 0.19, 0.16, 0.10, 0.07 × 2.", "The electrons with a U may settle in several states, and this is the lowest that a search found in this cell. The orbitals with a U have less symmetry than the starting structure, and the atoms were free to follow.", "The band gap is direct, at the zone-boundary point k = (0, 1, 0.5). The conduction bands are as low at the zone-boundary point k = (0.5, 0.5, 0.5), to within 0.01 eV. Here k is in the reciprocal axes of the conventional cell."]}, "run_times": {"relaxation_and_ground_state": ["The learned potential PET-OMat, first guess at the structure, which DFT may not use (44 atoms): 8 s on 4 vCPUs (Intel Xeon).", "r²SCAN+U single point (44 atoms, 18 k-points, spin-polarised): 49 s on 16 vCPUs (AMD EPYC).", "r²SCAN+U search for the lowest filling of the orbitals, 3 runs (44 atoms, 4 k-points, spin-polarised, light settings): 2.0 to 24 min each on 4 vCPUs (AMD EPYC), summing to 44 min.", "r²SCAN+U single point, 44 runs (spin-polarised): from 15 s (44 atoms, 8 k-points, light settings) to 2.8 min (88 atoms, 9 k-points, light settings) on 16 vCPUs (AMD EPYC), summing to 40 min.", "r²SCAN+U single point (44 atoms, 16 k-points, light settings): 38 s on 4 vCPUs (AMD EPYC).", "r²SCAN+U relaxation, 4 runs (44 atoms, spin-polarised): from 33 s (16 k-points, 2 steps) to 3.2 min (18 k-points, 19 steps) on 16 vCPUs (AMD EPYC), summing to 7.5 min.", "r²SCAN+U single point with band energies, 2 runs (44 atoms, 72 k-points, spin-polarised): 86 s (bands at 49 k-points) and 1.9 min (bands at 61 k-points) on 16 vCPUs (AMD EPYC).", "Together these used 17 vCPU-hours."]}}